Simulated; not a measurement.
{"formula": "BaSnO3", "space_group": "Pm-3m", "property": "relaxed structure and ground state", "method": {"name": "BEEF-vdW", "program": "VASP 6.6.1", "in_general": "The crystal is relaxed with density functional theory in VASP, a plane-wave PAW code, using BEEF-vdW, a nonlocal van der Waals functional that was trained on molecules, solids and surfaces, with spin. DFT starts from a learned potential's guess (PET-MAD or PET-OMat) where that lies near the starting structure, and from the starting structure too where the guess goes far. A few collinear magnetic orders are tried wherever a moment survives, and the relaxation keeps the starting symmetry unless such an order lowers it. All this is at 0 K, for perfectly ordered crystals, without zero-point energy, spin–orbit coupling or a Hubbard U. VASP gives the energies, forces and stresses, and our own optimiser moves the atoms and the cell, with the stress corrected for the finite cutoff."}, "structure": {"cell": {"a": 4.188}, "sites": [["Ba", "1a", 0, 0, 0], ["Sn", "1b", 0.5, 0.5, 0.5], ["O", "3c", 0, 0.5, 0.5]], "relaxed_in": "BEEF-vdW", "starting_structure": "a measured one from the Crystallography Open Database", "before_relaxation": {"space_group": "Pm-3m", "cell": {"a": 4.108}, "sites": [["Ba", "1a", 0, 0, 0], ["Sn", "1b", 0.5, 0.5, 0.5], ["O", "3c", 0, 0.5, 0.5]]}}, "values": {"volume_Å3_per_atom": 14.69, "density_g_per_cm3": 6.87, "formation_energy_eV_per_atom": -2.223, "band_gap_eV": 0.45, "least_direct_gap_eV": 0.93, "magnetic_order": "none"}, "measured": ["Measured at an unlisted temperature: a = 4.108 Å (Megaw, Proceedings of the Physical Society, London 58, 133, 1946; COD 1538370). Cells that old were often given in kX units, and so may be 0.2% too short. The relaxed volume is 6.0% larger."], "notes_on_the_results": {"notes": ["Relaxed BaSnO₃: space group Pm-3m, 5 atoms in the primitive cell, 14.69 Å³ per atom, 6.87 g/cm³", "Neighbours: Ba has 12 O at 2.96 Å [BaO₁₂ cuboctahedron]. Sn has 6 O at 2.09 Å [SnO₆ octahedron]. O has 2 Sn at 2.09 Å (180° apart) and 4 Ba at 2.96 Å. The shortest Ba–Sn distance is 3.63 Å.", "Formation energy: −2.223 eV per atom, from bcc Ba (space group Im-3m), grey Sn (space group Fd-3m) and O₂ molecules.", "Magnetism: no moments survive from a start with parallel spins.", "Band gap (BEEF-vdW): 0.45 eV, indirect, from R to Γ. The least direct gap is 0.93 eV, at Γ."]}, "run_times": {"this_calculation": ["VASP, BEEF-vdW single point, 2 runs (5 atoms): 17 s (256 k-points) and 24 s (54 k-points, spin-polarised, light settings) on 16 vCPUs (AMD EPYC).", "The learned potential PET-OMat, finite-difference Hessian to precondition DFT's relaxation (5 atoms): 8 s on 4 vCPUs (AMD EPYC).", "VASP, BEEF-vdW relaxation (5 atoms, 128 k-points, 3 steps): 37 s on 16 vCPUs (AMD EPYC).", "VASP, BEEF-vdW single point with band energies (5 atoms, 256 k-points, bands at 82 k-points): 35 s on 16 vCPUs (AMD EPYC).", "Together these used 31 vCPU-minutes."]}}